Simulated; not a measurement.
{"formula": "NaAlH2", "space_group": "Pm", "property": "refractive index and optical absorption", "method": {"name": "r²SCAN by independent particles, moved to HSE06's gap, without excitons, local fields, phonons or spin–orbit coupling", "program": "dft", "known_error": "In our tests on 54 crystals with direct gaps over 1.2 eV, it missed the refractive index measured below the gap by 3% on average, while Abbe numbers were about a quarter too high, and absorption near the edge was often only half the measured."}, "notes": ["The onsets share the error of HSE06's gap. In our tests on 150 semiconductors to which it gave 1 to 4 eV, HSE06 missed the measured gap by 0.3 eV on average, and was up to about 1 eV too narrow in ionic ones.", "Coordinates of k are in the reciprocal axes of the conventional cell."], "values": {"refractive_index_at_long_wavelengths": 2.36, "electronic_permittivity": 5.74, "refractive_index_at_589_nm": 3.56, "refractive_index_at_589_nm_by_polarisation": {"at 10° from a": 2.18, "at 33° from c": 2.23, "along b": 6.26}, "birefringence_at_long_wavelengths": 0.94, "birefringence_at_589_nm": 4.088, "abbe_number": null, "onset_of_direct_absorption_at_1_per_μm_eV": 1.86, "onset_above_band_gap_eV": 0.61, "onset_of_direct_absorption_at_10_per_μm_eV": 2.02, "direct_absorption_at_589_nm_per_μm": 21, "efficiency_of_an_ideal_solar_cell_0.5_μm_thick_by_direct_absorption_percent": 15.5}, "structure": {"cell": {"a": 4.89, "b": 4.488, "c": 6.154, "beta": 113.06}, "sites": [["Na", "1a", 0, 0, 0], ["Na", "1b", 0.3396, 0.5, 0.6081], ["Al", "1a", 0.6908, 0, 0.3942], ["Al", "1b", 0.5491, 0.5, 0.1609], ["H", "1a", 0.0607, 0, 0.4855], ["H", "1a", 0.6386, 0, 0.6437], ["H", "1b", 0.2181, 0.5, 0.9372], ["H", "1b", 0.7557, 0.5, 0.0026]], "relaxed_in": "r²SCAN", "starting_structure": "a calculated one from the Alexandria database"}, "ground_state": {"method": "r²SCAN", "program": "dft", "energy_above_hull_meV_per_atom": 69, "magnetic_order": "none"}, "notes_on_the_results": {"notes": ["Every transition is moved up by 0.29 eV, which makes the least direct gap 1.85 eV, as in HSE06. The band gap in HSE06 is 1.25 eV, and without phonons nothing is absorbed between the two.", "The transition across r²SCAN's least direct gap, at the zone-boundary point k = (0, 0, 0.5), is allowed: its Kane energy 2|p|²/m is 2.18 eV, as a mean over polarisations.", "Some polarisation reaches 1 per μm at 1.85 eV, and at 3.20 eV all of them do, a spread of 1.36 eV. The first polarisation lies along b and the last at 4° from a, 90° apart.", "Up to 9 eV, the mean ε₂, smoothed by 0.1 eV, has peaks of 11 at 2.2 eV, 7.8 at 4.4 eV and 5.9 at 6.1 eV.", "Light of 589 nm lies above the direct gap, so the index there is the real part of a complex one, which we haven't tested and which can change fast with the wavelength. The mean index doesn't rise from 656 nm to 486, where it is 3.19 and 2.24, so it has no Abbe number.", "The mean indices, the absorption, its onsets and the efficiency are from n and k averaged over the three principal polarisations, whose permittivities are the eigenvalues of the complex tensor. The electronic permittivity is the mean of those eigenvalues in the static limit, and so needn't be the mean index squared. At 589 nm the three polarisations have indices of 2.18, 2.23 and 6.26, and coefficients 4πk/λ of 0.02, 0.07 and 63 per μm. The onsets that are given for single polarisations are for linear ones, which needn't be these. Where the polarisations differ much, a real film or powder can be far from their mean, depending on its grains' size and orientation.", "Sunlight (AM1.5G) offers 37.5 mA/cm² above the band gap of 1.25 eV, of which a film 500 nm thick on a mirror, with no reflection at its front, absorbs 18.0 by direct transitions. With only the radiative loss of a perfect absorber with that gap, a film's efficiency would be 15.5%. With so indirect a gap a real film also absorbs with a phonon's help, as silicon does, and could be far more efficient.", "The remaining notes are on the crystal's structure and ground state.", "At its size, the gap in r²SCAN is typically 20 to 40% too narrow, by our tests, and can be under half the real one."]}, "run_times": {"this_property": ["HSE06 single point with band energies (8 atoms, 126 k-points, bands at 7 k-points): 8 s on 16 vCPUs (AMD EPYC).", "r²SCAN single point with independent-particle optics (8 atoms, 252 k-points, 41 bands, k·p interpolation between the k-points): 44 s on 4 vCPUs (Intel Xeon).", "r²SCAN single point with independent-particle optics (8 atoms, 252 k-points, 1 k-point for the optics, 13 empty bands): 20 s on 4 vCPUs (Intel Xeon).", "Together these used 6.4 vCPU-minutes."]}}